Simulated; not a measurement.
{"formula": "NaYMgWO6", "space_group": "P2_1", "property": "phonon spectrum", "method": {"name": "harmonic phonons by finite displacements in r²SCAN", "program": "The DFT code for the forces and phonopy 4.13 for the interpolation, with our own scripts for the force constants and sums", "known_error": "In our tests of r²SCAN on insulators without moments, the highest optical frequency at Γ, without any longitudinal shift, was typically 1.3% from the measured one (91 crystals) and the entropy at 298 K 1.2% (62), with nine in ten within about 6 and 4%, but one soft polar mode was 30% too low."}, "notes": ["The force constants are from frozen waves at 8 distinct wavevectors, on a superlattice that is at least 10 Å across.", "The LO–TO splitting is from Born charges and ε∞ found by perturbation theory with r²SCAN.", "The optical frequencies at Γ are without the shift of the longitudinal modes.", "The sums over the modes are given whether or not the crystal survives to each temperature, and leave out anharmonicity and thermal expansion.", "An instability between the calculated wavevectors could be missed, as could a weak one to a uniform strain.", "The Debye temperature is that of a Debye spectrum with the same mean frequency, and can lie far from the usual one, which rests on the sound waves.", "The dispersion's lines are in the reciprocal axes of the conventional cell, and run from Γ up to the wave that doubles the primitive cell. A point with * is interpolated, which is least sure for the lowest branches, and can make a real mode imaginary. At ζ = 0 the longitudinal modes have their shift for that direction.", "Wavevectors q are in the reciprocal axes of the conventional cell.", "The values leave out spin–orbit coupling.", "The remaining notes are on the crystal's structure and ground state.", "In a wide-gap oxide of Ti, V, Nb, Ta, Mo or W, the gap in r²SCAN is typically 0 to 15% below the measured edge of absorption, by our tests."], "structure": {"cell": {"a": 5.334, "b": 5.499, "c": 7.782, "beta": 90.32}, "sites": [["Na", "2a", 0.2471, 0, 0.0013], ["Y", "2a", 0.2636, 0.0967, 0.5007], ["Mg", "2a", 0.2499, 0.5414, 0.7527], ["W", "2a", 0.2392, 0.5346, 0.2363], ["O", "2a", 0.0529, 0.2153, 0.778], ["O", "2a", 0.075, 0.2346, 0.2172], ["O", "2a", 0.1469, 0.5009, 0.4955], ["O", "2a", 0.3272, 0.5637, 0.0117], ["O", "2a", 0.4418, 0.8129, 0.3132], ["O", "2a", 0.4665, 0.8375, 0.6868]], "relaxed_in": "r²SCAN", "starting_structure": "a calculated one from the Open Quantum Materials Database"}, "values": {"has_imaginary_modes": false, "highest_frequency_cm-1": 893, "optical_frequencies_at_gamma_cm-1": [94, 104, 136, 145, 154, 155, 162, 162, 175, 175, 180, 183, 192, 206, 217, 221, 240, 246, 250, 273, 274, 286, 292, 294, 307, 310, 313, 326, 327, 334, 337, 356, 359, 362, 378, 383, 402, 420, 424, 435, 466, 475, 495, 501, 513, 526, 554, 560, 575, 615, 623, 684, 692, 754, 792, 854, 864], "highest_longitudinal_frequency_at_gamma_cm-1": 893, "frequencies_at_zone_boundary_cm-1": {"q = (0, 0, 1/2)": [58, 58, 87, 96, 103, 129, 130, 150, 152, 156, 163, 173, 177, 184, 185, 197, 211, 213, 224, 241, 244, 246, 268, 281, 284, 286, 304, 306, 313, 317, 330, 333, 347, 355, 363, 367, 368, 376, 378, 397, 426, 430, 470, 477, 479, 498, 503, 517, 527, 554, 560, 602, 620, 662, 688, 689, 751, 819, 865, 893], "q = (1/2, 1/2, 0)": [83, 83, 102, 102, 128, 128, 137, 137, 147, 147, 156, 156, 172, 172, 181, 181, 202, 202, 233, 233, 254, 254, 277, 277, 288, 288, 302, 302, 314, 314, 339, 339, 346, 346, 370, 370, 394, 394, 409, 409, 429, 429, 446, 446, 481, 481, 520, 520, 544, 544, 600, 600, 625, 625, 734, 734, 778, 778, 856, 856], "q = (1/2, 0, 1/2)": [85, 88, 100, 105, 112, 117, 130, 138, 146, 153, 160, 170, 180, 187, 193, 194, 201, 201, 224, 232, 236, 240, 276, 281, 284, 290, 306, 316, 318, 327, 330, 343, 350, 363, 363, 367, 377, 380, 388, 388, 436, 442, 447, 448, 469, 494, 507, 519, 531, 536, 568, 586, 643, 683, 688, 718, 732, 825, 858, 879], "q = (0, 1/2, 0)": [89, 89, 100, 100, 112, 112, 140, 140, 149, 149, 166, 166, 182, 182, 195, 195, 206, 206, 230, 230, 255, 255, 282, 282, 294, 294, 306, 306, 318, 318, 341, 341, 350, 350, 356, 356, 379, 379, 397, 397, 433, 433, 460, 460, 484, 484, 524, 524, 544, 544, 580, 580, 616, 616, 731, 731, 794, 794, 859, 859], "q = (0, 1/2, 1/2)": [90, 90, 95, 95, 116, 116, 125, 125, 141, 141, 175, 175, 187, 187, 200, 200, 218, 218, 225, 225, 252, 252, 276, 276, 296, 296, 314, 314, 323, 323, 334, 334, 348, 348, 358, 358, 374, 374, 394, 394, 433, 433, 460, 460, 481, 481, 524, 524, 545, 545, 579, 579, 614, 614, 720, 720, 796, 796, 867, 867], "q = (1/2, 0, 0)": [91, 94, 96, 99, 106, 119, 134, 148, 151, 152, 162, 172, 181, 185, 189, 190, 201, 202, 214, 226, 246, 252, 269, 284, 287, 298, 298, 321, 322, 323, 326, 336, 348, 354, 359, 370, 370, 379, 380, 426, 427, 435, 451, 455, 475, 496, 507, 517, 528, 543, 562, 585, 658, 682, 700, 701, 743, 823, 857, 870], "q = (1/2, 1/2, 1/2)": [98, 98, 108, 108, 117, 117, 128, 128, 138, 138, 158, 158, 180, 180, 186, 186, 209, 209, 232, 232, 251, 251, 271, 271, 290, 290, 309, 309, 323, 323, 336, 336, 356, 356, 372, 372, 388, 388, 408, 408, 423, 423, 450, 450, 478, 478, 516, 516, 542, 542, 598, 598, 629, 629, 727, 727, 782, 782, 860, 860]}, "dispersion_cm-1": {"(ζ, 0, 0)": {"ζ = 0": [0, 0, 0, 94, 104, 136, 145, 154, 155, 163, 164, 175, 177, 183, 185, 195, 206, 217, 223, 241, 246, 250, 274, 279, 286, 292, 294, 310, 313, 323, 327, 333, 334, 345, 356, 359, 373, 381, 402, 419, 424, 433, 466, 475, 479, 501, 513, 516, 542, 555, 564, 579, 623, 668, 684, 718, 754, 830, 857, 864], "ζ = 1/4*": [54, 55, 88, 100, 106, 126, 145, 147, 153, 159, 164, 167, 172, 183, 186, 193, 205, 211, 222, 231, 242, 254, 272, 280, 289, 295, 304, 309, 320, 326, 327, 331, 337, 345, 360, 368, 371, 377, 401, 418, 426, 431, 452, 467, 481, 500, 507, 520, 527, 553, 563, 580, 642, 676, 688, 713, 750, 826, 857, 868], "ζ = 1/2": [91, 94, 96, 99, 106, 119, 134, 148, 151, 152, 162, 172, 181, 185, 189, 190, 201, 202, 214, 226, 246, 252, 269, 284, 287, 298, 298, 321, 322, 323, 326, 336, 348, 354, 359, 370, 370, 379, 380, 426, 427, 435, 451, 455, 475, 496, 507, 517, 528, 543, 562, 585, 658, 682, 700, 701, 743, 823, 857, 870]}, "(0, ζ, 0)": {"ζ = 0": [0, 0, 0, 94, 104, 137, 145, 154, 158, 162, 166, 175, 179, 180, 183, 192, 208, 217, 221, 240, 247, 250, 273, 277, 290, 294, 307, 310, 313, 318, 326, 327, 334, 337, 359, 362, 378, 383, 399, 418, 420, 435, 464, 467, 495, 501, 512, 523, 526, 560, 573, 575, 615, 634, 692, 754, 791, 792, 854, 864], "ζ = 1/4*": [52, 56, 86, 98, 105, 125, 142, 143, 153, 162, 165, 169, 179, 180, 188, 201, 202, 215, 221, 240, 245, 254, 276, 281, 288, 296, 308, 311, 314, 324, 332, 335, 341, 347, 356, 358, 376, 386, 393, 412, 419, 443, 453, 468, 489, 493, 515, 524, 535, 555, 574, 580, 611, 629, 705, 748, 792, 793, 855, 863], "ζ = 1/2": [89, 89, 100, 100, 112, 112, 140, 140, 149, 149, 166, 166, 182, 182, 195, 195, 206, 206, 230, 230, 255, 255, 282, 282, 294, 294, 306, 306, 318, 318, 341, 341, 350, 350, 356, 356, 379, 379, 397, 397, 433, 433, 460, 460, 484, 484, 524, 524, 544, 544, 580, 580, 616, 616, 731, 731, 794, 794, 859, 859]}, "(0, 0, ζ)": {"ζ = 0": [0, 0, 0, 94, 105, 136, 145, 155, 156, 163, 168, 175, 179, 182, 183, 192, 206, 217, 222, 241, 246, 250, 274, 281, 286, 292, 295, 307, 310, 316, 327, 334, 335, 350, 356, 359, 368, 381, 402, 415, 424, 424, 466, 475, 484, 501, 504, 513, 527, 555, 560, 601, 623, 663, 684, 693, 754, 815, 864, 893], "ζ = 1/4*": [37, 38, 64, 93, 103, 132, 142, 149, 155, 162, 166, 174, 177, 180, 188, 194, 207, 216, 222, 241, 245, 248, 274, 279, 285, 287, 303, 305, 311, 320, 329, 333, 337, 354, 357, 362, 367, 378, 393, 406, 424, 428, 468, 476, 482, 499, 503, 515, 527, 554, 560, 601, 621, 663, 685, 692, 752, 817, 864, 893], "ζ = 1/2": [58, 58, 87, 96, 103, 129, 130, 150, 152, 156, 163, 173, 177, 184, 185, 197, 211, 213, 224, 241, 244, 246, 268, 281, 284, 286, 304, 306, 313, 317, 330, 333, 347, 355, 363, 367, 368, 376, 378, 397, 426, 430, 470, 477, 479, 498, 503, 517, 527, 554, 560, 602, 620, 662, 688, 689, 751, 819, 865, 893]}}, "density_of_states": {"bin_width_cm-1": 50, "percent_of_modes": [0, 5, 10, 12, 8, 8, 12, 10, 6, 6, 6, 4, 3, 1, 3, 2, 1, 3]}, "mean_frequency_cm-1": 361, "mean_frequency_by_element_cm-1": {"Na": 192, "Y": 185, "Mg": 331, "W": 198, "O": 451}, "debye_temperature_of_the_mean_frequency_K": 693, "widest_gap_cm-1": 10, "branch_groups": [{"branches": 22, "range_cm-1": [0, 256], "kinetic_energy_percent": {"O": 27, "Na": 24, "Y": 24, "W": 22}}, {"branches": 36, "range_cm-1": [263, 843], "kinetic_energy_percent": {"O": 78, "Mg": 14}}, {"branches": 2, "range_cm-1": [853, 893], "kinetic_energy_percent": {"O": 97}}], "zero_point_energy_meV_per_atom": 67.2, "vibrational_free_energy_meV_per_atom": {"50 K": 67, "100 K": 66, "200 K": 57, "298 K": 41, "600 K": -43, "1000 K": -211}, "vibrational_entropy_J_per_K_mol_atoms": {"50 K": 1.0, "100 K": 4.2, "200 K": 12.1, "298 K": 18.9, "600 K": 33.9, "1000 K": 46.0}, "isochoric_heat_capacity_J_per_K_mol_atoms": {"50 K": 2.5, "100 K": 7.6, "200 K": 15.1, "298 K": 19.1, "600 K": 23.1, "1000 K": 24.2}, "isochoric_specific_heat_at_298_K_J_per_g_K": 0.458, "mean_on_site_force_constant_N_per_m": {"Na": 56, "Y": 222, "Mg": 168, "W": 712, "O": 229}, "rms_displacement_along_one_axis_at_298_K_Å": {"Na": 0.112, "Y": 0.067, "Mg": 0.07, "W": 0.056, "O": 0.079}, "rms_displacement_along_one_axis_at_0_K_Å": {"Na": 0.065, "Y": 0.035, "Mg": 0.048, "W": 0.026, "O": 0.055}, "rms_displacement_by_axis_at_298_K_Å": {"Na": {"a": 0.107, "b": 0.115, "c": 0.114}, "Y": {"a": 0.068, "b": 0.065, "c": 0.068}, "Mg": {"a": 0.071, "b": 0.07, "c": 0.069}, "W": {"a": 0.056, "b": 0.056, "c": 0.056}, "O": {"a": 0.079, "b": 0.079, "c": 0.079}}}, "ground_state": {"method": "r²SCAN", "program": "dft", "energy_above_hull_meV_per_atom": 0, "magnetic_order": "none"}, "notes_on_the_results": {"notes": ["The zone's boundary is listed only where a wave doubles the cell. The softest mode there has 47% of its kinetic energy on W, 27% on Y and 20% on O, and moves the atoms mostly along a. Y moves furthest."]}, "run_times": {"this_property": ["r²SCAN single point, 61 runs (20 atoms, 64 k-points): 20 to 25 s each on 4 vCPUs (AMD EPYC), summing to 24 min.", "r²SCAN single point, 210 runs (40 atoms, 32 k-points): 14 to 26 s each on 16 vCPUs, summing to 64 min.", "r²SCAN DFPT permittivity and Born charges with their ground state (20 atoms, 36 k-points, further k-points of its own for the field's response): 75 s on 4 vCPUs (Intel Xeon Platinum 8375C).", "phonopy, phonon spectrum and thermal properties from given force constants (20 atoms): 6 s on 4 vCPUs (AMD EPYC).", "phonopy, phonon density of states from given force constants (20 atoms): 3 s on 4 vCPUs (AMD EPYC).", "phonopy, phonon dispersion from given force constants (20 atoms): 2 s on 4 vCPUs (AMD EPYC).", "Together these used 19 vCPU-hours."]}}